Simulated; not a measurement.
{"formula": "MoOF2", "space_group": "I4/m", "property": "band gap", "method": {"name": "HSE06, without phonons or spin–orbit coupling", "program": "dft", "known_error": "In our one test on a magnet of a 4d or 5d metal HSE06's gap was about 2 eV wider than the measured one, and in 44 magnetic insulators of 3d metals it missed by 0.7 eV on average."}, "notes": ["Those differ slightly, which adds to the error of any difference between the runs, and can by itself fail a check.", "Whether the gap is direct is judged in the zone of the magnetic cell, which is twice as large as the crystal's primitive cell and folds its bands.", "An atomic sphere holds only a third to three quarters of a 4d or 5d ion's spin.", "The remaining notes are on the crystal's structure and ground state.", "The gap in r²SCAN+U may be too narrow, but a U on Mo or W can also open a gap in a crystal that is really a metal.", "r²SCAN+U can choose the wrong magnetic order, or give one to a crystal that really has none."], "structure": {"cell": {"a": 5.618, "c": 7.635}, "sites": [["Mo", "2a", 0, 0, 0], ["Mo", "2b", 0, 0, 0.5], ["O", "4e", 0, 0, 0.2374], ["F", "8h", 0.1835, 0.3111, 0]], "relaxed_in": "r²SCAN+U (U = 2.7 eV on Mo)", "starting_structure": "a calculated one, made by putting other elements into a structure from the Materials Project or the Crystallography Open Database and relaxing it with the learned potential PET-OMat"}, "values": {"band_gap_eV": 1.82, "gap_type": "direct", "least_direct_gap_eV": 1.82, "sizes_of_the_largest_moments_within_atomic_spheres_μB": {"Mo": 1.52}}, "ground_state": {"method": "r²SCAN+U", "program": "dft", "energy_above_hull_meV_per_atom": 25, "band_gap_eV": 1.54, "magnetic_order": "antiferromagnetic"}, "notes_on_the_results": {"notes": ["The remaining notes are on the crystal's structure and ground state.", "The crystal's relaxation began in space group I4/mcm with 8 atoms in the primitive cell, and didn't keep that symmetry.", "Its ground state comes from a second relaxation, in which the O atoms of its straight chains began nearer to every second metal ion. That ends lower than the starting structure does, whose symmetry keeps those ions alike.", "The crystal is very soft against one strain, or unstable, and these values are for it with its symmetry kept."]}, "run_times": {"this_property": ["HSE06 single point (16 atoms, 32 k-points, spin-polarised): 10 s on 16 vCPUs (Intel Xeon).", "PBEsol+U single point (16 atoms, 18 k-points, spin-polarised): 8 s on 4 vCPUs (Intel Xeon).", "PBEsol+U single point (16 atoms, 18 k-points, spin-polarised): 10 s on 16 vCPUs (Intel Xeon).", "PBEsol+U search for the lowest filling of the orbitals (16 atoms, 18 k-points, spin-polarised, light settings): 12 s on 4 vCPUs (Intel Xeon).", "HSE06 single point (16 atoms, 32 k-points, spin-polarised): 84 s on 16 vCPUs (Intel Xeon).", "Together these used 29 vCPU-minutes."]}}